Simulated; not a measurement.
{"formula": "Cs3La2PuSe6", "space_group": "C2/m", "property": "Bader charges", "method": {"name": "r²SCAN+rVV10, with Bader's analysis of the density", "program": "our DFT code", "known_error": "In our tests on over 100 crystals, our DFT code's and VASP's mean charges of an element differed by 0.01 e in the median, and by about 0.3 e at most, in perchlorates, where our DFT code's match a calculation with all the electrons."}, "notes": ["A Bader charge is not an oxidation state: in a salt it's usually smaller, and in an alloy it also counts how the atoms share the space.", "Our own script averages the atoms' charges, and gives any maximum of the density on a bond between two like atoms of a non-metal or metalloid to those atoms.", "The values leave out spin–orbit coupling.", "The remaining notes are on the crystal's structure and ground state.", "A partly filled 5f shell has several states in r²SCAN, and a calculation can end in one that is up to 0.1 eV per atom above the lowest, with another gap and another ranking of the magnetic orders.", "r²SCAN puts the filled 5f levels of plutonium too high and the empty ones too low, so the real gap may be much wider than r²SCAN's.", "With spin–orbit coupling a gap in r²SCAN+rVV10 is usually too narrow, so it needn't be nearer the real one than the gap without.", "r²SCAN+rVV10 can choose the wrong magnetic order, or give one to a crystal that really has none."], "caution": "The crystal's structure or ground state is in some doubt; see the notes after the results.", "values": {"mean_charges_e": {"Cs": 0.77, "La": 1.86, "Pu": 1.76, "Se": -1.3}, "mean_basin_volumes_Å3": {"Cs": 38.8, "La": 22.5, "Pu": 22.3, "Se": 39.5}}, "structure": {"cell": {"a": 7.661, "b": 13.225, "c": 8.689, "beta": 107.09}, "sites": [["Cs", "2a", 0, 0, 0], ["Cs", "4g", 0, 0.3315, 0], ["La", "4h", 0, 0.1665, 0.5], ["Pu", "2d", 0, 0.5, 0.5], ["Se", "4i", 0.2372, 0, 0.6923], ["Se", "8j", 0.2272, 0.3368, 0.6912]], "relaxed_in": "r²SCAN+rVV10", "starting_structure": "a calculated one from the Alexandria database"}, "ground_state": {"method": "r²SCAN+rVV10", "program": "our DFT code", "energy_above_hull_meV_per_atom": 3, "magnetic_order": "ferromagnetic", "kind_of_order_is_decided_in_this_method": false}, "notes_on_the_results": {"notes": ["The remaining notes are on the crystal's structure and ground state.", "The ground state's moments on plutonium are the spins alone, without the orbital moments that spin–orbit coupling brings. The real moments on plutonium, and their order, may be quite different, or they may vanish.", "The magnetic order is undecided, since the lowest states are too close to rank with confidence."]}, "run_times": {"this_property": ["Our DFT code, r²SCAN+rVV10 single point with Bader charges (12 atoms, 96 k-points, spin-polarised): 2.6 min on 16 vCPUs (Intel Xeon)."]}}